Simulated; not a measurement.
{"property": "adsorption energy", "adsorbate": "ZnMe2", "adsorbate_name": "dimethylzinc", "adsorbate_formula": "C2H6Zn", "surface": "Ir(111), with a quarter layer of O in fcc hollows (2×2)", "definition": "The energy of the slab with one adsorbate, less those of the relaxed clean slab and the free adsorbate, so that a negative one means binding. It has no zero-point, thermal or spin–orbit term.", "method": "Plane-wave PAW DFT, with a dipole correction and Gaussian smearing of 0.2 eV, extrapolated to none. r²SCAN+rVV10 relaxed the slabs at a cutoff of 570 eV with a shifted 2×2 mesh, and their energies are single points with a shifted 3×3 mesh. rev-vdW-DF2 and vdW-DF2 each relaxed the lowest structure and its references again, with no search of its own (so a looser form may be lower in it) and with the slab scaled to its own lattice, at 510 eV (570 for vdW-DF2). The free adsorbate is in a box, at Γ with 0.01 eV of smearing, relaxed from a conformer that the learned potential OrbMol chose. The DFT code's cutoffs are the middle of a smooth edge, and its single points have its search for lower electronic states. The slab's runs have no spin.", "slab": "The slab was cut from the bulk crystal, with 4 atomic layers. The lowest 2 are held at the bulk's places. Its cell has 64 Ir and 4 O, and one adsorbate on one side, which is 0.98 per nm².", "search": "The learned potential PET-MAD with D3 and another learned potential proposed poses from 240 starts and 48 further moves. DFT took a few steps in 16 trials, and went on to relax 11. The search was for the whole molecule, and didn't look for its reactions, whose products may lie much lower. Whichever whole structure was lowest was relaxed further, with a tolerance of 0.005 eV/Å, and 1 that then reacted was dropped, with any similar ones. Starts were put in contact, so a barrier may lie between the gas and a structure here.", "known_errors": "This sort of face wasn't checked against measurements. On others r²SCAN+rVV10 mostly bound small adsorbates too strongly, with mean errors of 23% for atoms, radicals and CO on bare metals, 31% for other molecules there and 41% on bare conducting compounds. Against the RPA on its own structures, on Cu, Ru, Mo and TiN, r²SCAN+rVV10 bound molecules more strongly by 0.42 eV on average (44%, in 38 cases), and atoms and radicals by 0.45 eV (12%, in 17). rev-vdW-DF2 did so by 21% and 13%. In 70 random cases, two searches that were at least as thorough as this one differed by over 0.05 eV in five (by up to 1.2 eV, or about 50%), and in a sixth only one of them found a minimum with the molecule whole. So a lower structure is missed in a few per cent or more. In 25 cases, 1.3 to 2 times the area moved the energy by 0.02 eV on average (1%), and 0.19 at most. On ten metallic faces two more held layers moved CO's and O's energies by 0.06 eV on average (2%), and by 0.13 at most. ", "outcome": "Each start reacted when DFT relaxed it, or ended in or near a structure that reacted when it was relaxed further, so there is no value for the whole adsorbate. The rest is for the lowest product of those starts or of the same at other sites, which needn't be the lowest that there is.", "energy_of_that_product_eV": {"r²SCAN+rVV10": -2.43, "rev-vdW-DF2": -2.09, "vdW-DF2": -1.44}, "agreement": "The 3 functionals agree on the sign. They span 0.99 eV, or 41% of r²SCAN+rVV10's value.", "in_r²SCAN+rVV10": {"geometry": {"about": "A bond here is a distance within 0.4 Å of the sum of two covalent radii, or 0.3 Å with H.", "binding": "It is split into CH3Zn (bonded to the surface's Ir) and CH3 (bonded to the surface's Ir). Within the adsorbate 1 Zn–C bond opened.", "bonds_to_the_surface": {"adsorbate C (which had bonds to 3 H and 1 Zn) to surface Ir": {"ang": [2.1], "bond_index_ICOBI": [0.69]}, "adsorbate Zn (which had bonds to 2 C) to surface Ir (which had 1 O among its neighbours)": {"ang": [2.59, 2.65, 2.65], "bond_index_ICOBI": [0.15, 0.13, 0.13]}}, "height_of_its_lowest_Zn_over_the_outermost_O_ang": 0.93, "its_most_changed_bonds_free_and_adsorbed_ang": {"Zn–C": [[1.914, 1.925]]}, "largest_move_in_the_slab_but_for_H_ang": {"Ir": 0.12}, "shortest_distance_to_its_periodic_images_ang": 6.97}, "rVV10's_term_within_the_whole_eV": -0.49, "bader_charges_e": {"net_on_the_adsorbate's_atoms": 0.32, "at_its_closest_bonds_before_and_after": {"adsorbate C (which had bonds to 3 H and 1 Zn)": [-0.37, -0.17], "surface Ir": [-0.06, 0.09], "adsorbate Zn (which had bonds to 2 C)": [0.8, 0.73], "surface Ir (which had 1 O among its neighbours)": [0.23, 0.11]}}, "dipole_of_the_free_adsorbate_debye": 0.0, "work_function_clean_and_covered_eV": [5.76, 5.5], "d_band_centre_of_the_clean_site_from_the_fermi_level_eV": {"Ir": -2.27}, "structure": {"about": "In Å, from the slab's nearest atom, with z along the outward normal.", "cell_ang": [[10.844, 0.0, 0.0], [-5.422, 9.391, 0.0], [0.0, 0.0, 29.0]], "adsorbate": ["Zn 2.78 -1.60 2.10", "C -0.06 0.04 2.10", "H -0.08 -0.99 2.48", "H -0.96 0.55 2.44", "H 0.82 0.56 2.48", "C 2.78 -1.60 4.03", "H 3.71 -2.03 4.40", "H 2.68 -0.58 4.39", "H 1.94 -2.19 4.39"], "nearest_atoms_of_the_slab": ["Ir 0.00 0.00 0.00", "O -2.71 1.56 1.14", "O -0.03 -3.16 1.19", "O 2.72 1.60 1.19", "Ir 4.05 -2.34 -0.04", "Ir 2.73 -0.04 -0.04", "Ir 1.40 -2.34 -0.04", "Ir -2.71 -0.08 -0.05", "Ir -1.29 2.39 -0.05", "Ir -1.41 -2.33 -0.05", "Ir 1.31 2.38 -0.05", "O 5.47 -3.16 1.19", "Ir 5.44 0.00 -0.11", "Ir 2.72 -4.71 -0.11"]}}, "as_the_other_functionals_relaxed_it": {"rev-vdW-DF2": {"lattice_longer_by_percent": 0.6, "bond_from_its_C_to_Ir_ang": 2.12}, "vdW-DF2": {"lattice_longer_by_percent": 4.0, "bond_from_its_C_to_Ir_ang": 2.17}}, "orbital_levels_from_the_vacuum_eV": {"about": "An empty level within 1.2 eV of the vacuum is left out.", "r²SCAN+rVV10": {"free_adsorbate": {"highest_filled": -6.28}}}, "runs_below": "They are those on the slab with its adsorbate, and any that ran out of memory. The references' had like inputs, and are left out with their warnings. The first steps were stopped after six on purpose, which the DFT code can call a failure.", "run_times": ["relaxations with a learned potential, and not DFT (77 atoms): 39 s on one shared H100.", "search for poses with the learned potential PET-MAD-S 1.6.0 and D3 (77 atoms): 859 s on 16 vCPUs (Intel Xeon).", "r²SCAN+rVV10 first steps from several poses in the DFT code, 5 runs (77 atoms): 286 to 4,703 s each on 8 vCPUs (AMD EPYC, Intel Xeon).", "r²SCAN+rVV10 relaxation, 12 runs (77 atoms): 94 to 1,726 s each on 8 vCPUs (AMD EPYC, Intel Xeon).", "r²SCAN+rVV10 single point, 4 runs (77 atoms): 371 to 1,194 s each on 8 vCPUs (AMD EPYC, Intel Xeon).", "rev-vdW-DF2 relaxation (77 atoms): 209 s on 8 vCPUs (AMD EPYC).", "rev-vdW-DF2 single point (77 atoms): 249 s on 8 vCPUs (Intel Xeon).", "vdW-DF2 relaxation (77 atoms): 423 s on 8 vCPUs (AMD EPYC).", "vdW-DF2 single point (77 atoms): 112 s on 16 vCPUs (AMD EPYC)."]}